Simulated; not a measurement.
{"formula": "Mg2Pd5In", "space_group": "Pbam", "property": "plasma frequency and Fermi velocity", "method": {"name": "r²SCAN", "program": "The DFT code and BoltzTraP2 26.3.1", "known_error": "In our tests on 28 metals, its plasma frequencies missed the measured ones by 13% in the median and were mostly too high, most of all in the magnets Fe and FeSn, at 1.7 and 2.6 times the measured."}, "notes": ["BoltzTraP2 interpolated the bands from 972 irreducible k-points. The sums over the Fermi surface are at 300 K, without spin–orbit coupling. The plasma frequency is Drude's, unscreened. All electrons are taken to have one mean free path λ, which isn't calculated. Correlations that make electrons heavier are left out."], "structure": {"cell": {"a": 5.547, "b": 10.949, "c": 4.164}, "sites": [["Mg", "4g", 0.1846, 0.1394, 0], ["Pd", "2b", 0, 0, 0.5], ["Pd", "4g", 0.2039, 0.3846, 0], ["Pd", "4h", 0.0655, 0.7464, 0.5], ["In", "2d", 0, 0.5, 0.5]], "relaxed_in": "r²SCAN", "starting_structure": "a calculated one from the Alexandria database"}, "values": {"plasma_frequency_eV": 4.56, "rms_fermi_velocity_1e5_m_per_s": 7.91, "resistivity_times_mean_free_path_1e-16_ohm_m2": 19.6, "lowest_plasma_frequency_eV": 4.37, "highest_plasma_frequency_eV": 4.88, "resistivity_times_mean_free_path_along_best_axis_1e-16_ohm_m2": 18.3, "resistivity_times_mean_free_path_along_worst_axis_1e-16_ohm_m2": 20.6}, "ground_state": {"method": "r²SCAN", "program": "dft", "energy_above_hull_meV_per_atom": 0, "magnetic_order": "none"}, "notes_on_the_results": {"notes": ["The plasma frequency is 4.88 eV along b, 4.41 along a and 4.37 along c, with a root mean square of 4.56. On their own k-mesh, these sums have 0.20 states per eV and atom at the Fermi level.", "The resistivity times λ is 18.3 × 10⁻¹⁶ Ω m² along b, 20.2 along c and 20.6 along a, with a harmonic mean of 19.6."]}, "run_times": {"this_property": ["r²SCAN single point with band energies, 8 runs (16 atoms, 180 k-points): from 14 s (bands at 64 k-points) to 55 s (bands at 320 k-points) on 16 vCPUs, summing to 4.1 min.", "BoltzTraP2, band interpolation and Boltzmann transport, 4 runs (16 atoms, 6 bands): from 6 s (64 irreducible k-points) to 10 s (972 irreducible k-points) on 4 vCPUs (AMD EPYC), summing to 29 s.", "Together these used 68 vCPU-minutes."]}}